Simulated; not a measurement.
{"material": "amorphous SiO₂/largely crystalline HfO₂ with an oxide layer of 50% Be and 50% Ra", "family": "dipole layers between amorphous silica and largely crystalline hafnia", "design": {"dopant": "Ra", "codopant": "Be", "share": 50}, "added_cations_1e14_per_cm2": {"Be": 3.63, "Ra": 3.63}, "method": "Learned potentials made this structure. NEP89 quenched the two films, and PET-MAD relaxed them, and then, with every mass set to 25 u, melted the middle of the stack at 5000 K, held it at 3200 K for 4.5 ps, cooled it to 1400 K in 9 ps and then to 100 K, and relaxed it. r²SCAN at 500 eV (PAW, Γ point, dipole correction) then relaxed it for up to 12 steps, towards 0.12 eV/Å. Atoms tagged 0 stayed where the potentials put them, and those tagged 2 moved as one body. The undoped stacks' and crystalline oxides' values were calculated beforehand in the DFT code, with the same PAW files. A threshold shift is the vacuum step of a blank, which is the same stack with a layer of HfO₂, less this stack's.", "check_against_measurements": "This method missed its check: for six elements, differences between mean shifts were 0.32 V off, where 0.25 was allowed and predicting no change gives 0.44. That supports a large change's direction, and not its size. The other quantities are unchecked. No measured shift was compared for Be. No measured shift was compared for Ra.", "limits": "There is no silicon channel, gate metal or fixed charge, and the layer was put at the interface by hand. The potentials have no explicit long-range electrostatics. PET-MAD's energies favour large dipoles more than r²SCAN's do, so it probably exaggerates differences between layers. The slab's free faces can set its gap. The melt's height is fixed by an assumed volume for each oxide, which the added thickness mostly repeats.", "note": "This is one small glass. Its step scatters from glass to glass by 0.6 to 1.2 V, depending on the layer, so only the mean of many is a prediction. A state's shares are as the DFT code divides it among the atoms, and another division would give other shares.", "zero_of_the_shifts": "The blank only adds HfO₂ to HfO₂, which should shift nothing, yet its vacuum step lies 0.26 ± 0.05 V from that of the stack with no layer, for an unknown cause. So the zero of these shifts is unsure by about that much, and those from the blank were mostly more negative than the measured ones.", "threshold_shift_of_all_cells_V": {"mean": -0.628, "standard_error": 0.077, "cells": 128, "mean_from_the_stack_with_no_layer": -0.363}, "r2SCAN": {"vacuum_step_hafnia_less_silica_eV": -1.277, "slab_gap_eV": 4.327, "highest_filled_state_shares": {"O": 0.96, "Si": 0.0, "Hf": 0.04, "Ra": 0.0, "Be": 0.0}, "lowest_empty_state_shares": {"O": 0.42, "Si": 0.0, "Hf": 0.57, "Ra": 0.01, "Be": 0.0}, "threshold_shift_V": -0.013, "largest_force_left_eV_per_angstrom": 0.105, "dopants": {"Be": {"effective_coordination_number": 2.9, "oxygen_bond_angstrom": 1.541, "share_of_its_oxygens_on_Si": 0.58, "share_of_its_oxygens_on_Hf": 0.67}, "Ra": {"effective_coordination_number": 5.78, "oxygen_bond_angstrom": 2.814, "share_of_its_oxygens_on_Si": 0.35, "share_of_its_oxygens_on_Hf": 0.87}}, "Si_O_Si_bridges": 41, "oxygens_on_one_Si": 14, "O_O_bonds": 0}, "structure_from_the_learned_potentials": {"cell_angstrom": [10.5, 10.5, 29.0], "elements": "O O O Si O Si Si Si Si O O O Si O O Si O O Si O Si O O Si O Si O Si O Si O O O O O Si O O Si O Si O O O O O O Si O O O O O O O Si O Si Si Si Si O Si O O O O O Si O O O O Hf O Hf Hf O O O O O O O O O Hf Hf O O O Hf O Hf O O O O Hf O Hf O O O Hf O Hf Hf O O O O Hf Hf Hf O Hf Hf O Hf O O O Hf Hf Hf O O O Hf O Hf O O O O O O O O Hf O O O O O O Ra Be Ra O Be O Ra O Ra Be O O Be", "tags": "1010011110010111110000110000100011111101010100100001000111101011010101002212212212222111212111222221221121112122122111121111221212211121211112221111111111111111", "positions_angstrom": [[2.72, 5.469, 10.31], [8.64, 5.703, 7.635], [2.179, 9.745, 9.194], [5.654, 4.928, 6.825], [6.681, 10.021, 8.935], [5.348, 0.308, 8.593], [2.71, 4.005, 16.195], [3.07, 5.725, 11.864], [1.566, 4.805, 9.347], [6.353, 4.644, 8.272], [8.553, 8.902, 7.517], [4.23, 4.594, 12.187], [1.719, 0.686, 8.616], [6.6, 3.498, 11.594], [7.812, 6.567, 12.631], [9.585, 9.997, 11.456], [7.106, 10.406, 14.342], [8.905, 0.714, 12.348], [2.967, 1.622, 6.047], [2.766, 3.223, 5.736], [8.082, 9.222, 9.014], [2.188, 3.916, 8.105], [7.752, 7.871, 9.957], [4.801, 0.708, 11.554], [8.873, 7.211, 5.488], [7.969, 4.474, 8.482], [9.904, 9.843, 5.476], [2.728, 4.519, 6.69], [6.887, 4.546, 14.048], [0.227, 0.651, 6.017], [0.451, 7.987, 6.857], [4.494, 1.259, 5.553], [9.109, 3.917, 12.382], [9.162, 10.056, 9.889], [8.479, 4.63, 9.987], [3.399, 8.816, 8.755], [1.479, 1.563, 9.913], [6.367, 0.594, 11.896], [8.563, 2.838, 6.094], [4.042, 9.886, 12.125], [8.208, 5.837, 6.064], [7.578, 2.261, 13.705], [2.876, 1.287, 7.641], [4.443, 9.675, 7.859], [8.455, 3.114, 7.708], [5.592, 3.574, 5.96], [4.309, 2.135, 12.211], [9.53, 8.482, 6.303], [0.432, 0.506, 7.632], [6.58, 5.996, 6.017], [1.726, 0.815, 5.355], [4.239, 8.26, 10.025], [4.114, 5.325, 6.951], [0.811, 6.047, 8.644], [7.326, 1.817, 5.679], [7.569, 7.801, 11.58], [4.634, 0.811, 9.969], [7.452, 0.766, 13.051], [4.47, 8.388, 11.598], [1.43, 6.865, 7.392], [7.564, 3.672, 12.835], [1.761, 5.754, 6.24], [9.711, 4.735, 11.045], [0.499, 4.059, 10.314], [8.563, 4.352, 5.408], [3.573, 7.213, 12.298], [5.712, 1.647, 7.792], [6.036, 8.212, 11.933], [5.797, 2.002, 6.221], [8.782, 8.752, 12.155], [2.737, 7.598, 8.022], [9.898, 2.016, 5.713], [8.186, 3.101, 21.832], [9.66, 10.1, 23.216], [6.262, 10.331, 17.389], [9.661, 3.1, 23.217], [1.822, 8.35, 22.113], [9.923, 3.452, 16.221], [0.455, 4.848, 23.584], [2.935, 6.6, 21.829], [1.551, 8.383, 20.015], [5.656, 6.602, 21.635], [8.514, 1.352, 23.645], [3.263, 4.85, 23.643], [8.184, 6.604, 21.833], [9.797, 5.3, 18.458], [7.352, 9.383, 16.071], [10.135, 5.349, 16.367], [0.455, 8.351, 23.587], [6.33, 7.822, 15.222], [5.655, 10.101, 21.636], [2.371, 10.018, 19.316], [7.122, 4.963, 19.945], [7.937, 6.42, 18.537], [0.409, 3.1, 21.629], [5.704, 1.35, 23.592], [2.938, 3.101, 21.828], [8.515, 8.353, 23.645], [4.409, 3.099, 23.219], [1.631, 5.173, 15.943], [7.073, 1.352, 22.12], [3.262, 1.351, 23.642], [4.179, 4.656, 16.171], [9.347, 10.171, 19.01], [7.074, 4.851, 22.119], [2.65, 2.861, 14.98], [4.636, 6.409, 19.656], [5.93, 10.241, 19.368], [0.406, 10.099, 21.63], [4.195, 9.28, 19.193], [0.407, 6.601, 21.63], [8.516, 4.853, 23.644], [7.466, 6.273, 14.815], [7.071, 8.352, 22.122], [1.824, 4.849, 22.113], [0.619, 7.217, 17.345], [0.85, 6.521, 19.317], [2.923, 3.101, 19.422], [5.885, 6.787, 18.265], [4.406, 10.1, 23.22], [9.462, 7.658, 19.421], [10.12, 6.16, 11.64], [1.7, 4.713, 19.984], [2.701, 3.261, 13.054], [1.823, 1.351, 22.113], [9.66, 6.601, 23.216], [7.162, 3.002, 17.878], [5.704, 4.85, 23.589], [8.299, 8.007, 17.187], [4.407, 6.599, 23.219], [5.659, 3.1, 21.635], [10.132, 9.028, 17.593], [7.155, 8.68, 19.933], [9.481, 6.312, 14.531], [3.262, 8.35, 23.641], [4.474, 4.436, 19.515], [0.455, 1.351, 23.584], [7.026, 1.352, 20.037], [4.553, 1.799, 19.125], [9.292, 10.081, 16.093], [6.134, 3.141, 19.479], [2.934, 10.101, 21.829], [8.183, 10.102, 21.832], [5.703, 8.35, 23.594], [1.492, 9.964, 17.586], [2.364, 3.149, 17.542], [0.627, 10.175, 11.71], [9.613, 2.411, 18.874], [1.197, 1.062, 11.298], [10.474, 1.495, 14.695], [1.374, 2.05, 12.494], [5.15, 3.475, 11.764], [2.95, 6.654, 18.727], [5.856, 2.598, 15.876], [1.896, 1.406, 19.947], [3.57, 7.277, 16.267], [9.41, 6.453, 12.932], [7.955, 5.556, 16.618], [1.967, 5.111, 12.88], [8.73, 9.021, 19.805]]}, "structure_after_r2SCAN": {"cell_angstrom": [10.5, 10.5, 29.0], "elements": "O O O Si O Si Si Si Si O O O Si O O Si O O Si O Si O O Si O Si O Si O Si O O O O O Si O O Si O Si O O O O O O Si O O O O O O O Si O Si Si Si Si O Si O O O O O Si O O O O Hf O Hf Hf O O O O O O O O O Hf Hf O O O Hf O Hf O O O O Hf O Hf O O O Hf O Hf Hf O O O O Hf Hf Hf O Hf Hf O Hf O O O Hf Hf Hf O O O Hf O Hf O O O O O O O O Hf O O O O O O Ra Be Ra O Be O Ra O Ra Be O O Be", "tags": "1010011110010111110000110000100011111101010100100001000111101011010101002212212212222111212111222221221121112122122111121111221212211121211112221111111111111111", "positions_angstrom": [[2.714, 5.461, 10.278], [8.64, 5.703, 7.635], [2.186, 9.745, 9.183], [5.654, 4.928, 6.825], [6.681, 10.021, 8.935], [5.348, 0.303, 8.593], [2.761, 3.964, 16.161], [3.1, 5.65, 11.828], [1.553, 4.796, 9.341], [6.353, 4.644, 8.272], [8.553, 8.902, 7.517], [4.256, 4.507, 12.076], [1.719, 0.686, 8.616], [6.625, 3.402, 11.517], [7.87, 6.515, 12.577], [9.611, 9.974, 11.442], [7.094, 10.359, 14.316], [8.962, 0.676, 12.365], [2.967, 1.622, 6.047], [2.766, 3.223, 5.736], [8.082, 9.222, 9.014], [2.188, 3.916, 8.105], [7.779, 7.855, 9.924], [4.861, 0.632, 11.562], [8.873, 7.211, 5.488], [7.969, 4.474, 8.482], [9.904, 9.843, 5.476], [2.728, 4.519, 6.69], [6.845, 4.492, 13.965], [0.227, 0.651, 6.017], [0.451, 7.987, 6.857], [4.494, 1.259, 5.553], [9.103, 3.877, 12.351], [9.156, 10.068, 9.883], [8.478, 4.637, 9.979], [3.404, 8.813, 8.752], [1.473, 1.556, 9.911], [6.435, 0.497, 11.848], [8.563, 2.838, 6.094], [4.097, 9.812, 12.142], [8.208, 5.837, 6.064], [7.565, 2.209, 13.668], [2.876, 1.287, 7.641], [4.443, 9.676, 7.85], [8.455, 3.114, 7.708], [5.592, 3.574, 5.96], [4.388, 2.045, 12.25], [9.53, 8.482, 6.303], [0.432, 0.506, 7.632], [6.58, 5.996, 6.017], [1.726, 0.815, 5.355], [4.248, 8.247, 10.008], [4.114, 5.325, 6.951], [0.811, 6.047, 8.644], [7.326, 1.817, 5.679], [7.61, 7.756, 11.552], [4.64, 0.778, 9.981], [7.494, 0.709, 13.035], [4.503, 8.316, 11.581], [1.43, 6.865, 7.392], [7.554, 3.603, 12.786], [1.761, 5.754, 6.24], [9.718, 4.696, 11.033], [0.487, 4.015, 10.273], [8.563, 4.352, 5.408], [3.617, 7.132, 12.271], [5.712, 1.647, 7.792], [6.066, 8.131, 11.889], [5.797, 2.002, 6.221], [8.801, 8.726, 12.121], [2.737, 7.598, 8.022], [9.898, 2.016, 5.713], [8.212, 3.132, 21.795], [9.686, 10.132, 23.179], [6.34, 10.306, 17.321], [9.688, 3.132, 23.179], [1.849, 8.381, 22.076], [10.066, 3.394, 16.224], [0.482, 4.88, 23.547], [2.962, 6.631, 21.792], [1.576, 8.405, 19.972], [5.683, 6.633, 21.598], [8.541, 1.383, 23.608], [3.29, 4.882, 23.606], [8.21, 6.635, 21.795], [9.87, 5.262, 18.411], [7.39, 9.283, 16.009], [10.21, 5.276, 16.329], [0.481, 8.382, 23.55], [6.388, 7.723, 15.17], [5.682, 10.132, 21.598], [2.388, 10.028, 19.254], [7.178, 4.967, 19.926], [7.985, 6.337, 18.471], [0.435, 3.131, 21.591], [5.73, 1.381, 23.554], [2.964, 3.132, 21.791], [8.541, 8.384, 23.608], [4.436, 3.13, 23.182], [1.716, 5.157, 15.864], [7.099, 1.383, 22.083], [3.289, 1.382, 23.605], [4.243, 4.564, 16.157], [9.372, 10.132, 18.88], [7.101, 4.883, 22.081], [2.705, 2.794, 14.967], [4.676, 6.437, 19.613], [5.96, 10.289, 19.293], [0.433, 10.13, 21.592], [4.223, 9.324, 19.149], [0.433, 6.632, 21.593], [8.542, 4.884, 23.607], [7.508, 6.165, 14.77], [7.097, 8.383, 22.085], [1.851, 4.88, 22.076], [0.68, 7.177, 17.287], [0.905, 6.525, 19.257], [2.964, 3.125, 19.384], [5.92, 6.742, 18.213], [4.433, 10.131, 23.182], [9.478, 7.622, 19.365], [10.18, 6.106, 11.618], [1.736, 4.725, 19.957], [2.768, 3.186, 13.046], [1.85, 1.382, 22.075], [9.686, 6.632, 23.179], [7.155, 3.046, 17.812], [5.73, 4.881, 23.552], [8.324, 7.944, 17.163], [4.434, 6.63, 23.182], [5.685, 3.131, 21.597], [10.176, 8.975, 17.493], [7.168, 8.726, 19.886], [9.525, 6.217, 14.479], [3.288, 8.382, 23.604], [4.504, 4.464, 19.522], [0.481, 1.383, 23.547], [7.067, 1.383, 19.998], [4.6, 1.826, 19.041], [9.354, 9.888, 15.916], [6.171, 3.164, 19.416], [2.961, 10.132, 21.792], [8.21, 10.133, 21.795], [5.729, 8.382, 23.557], [1.528, 9.953, 17.519], [2.364, 3.173, 17.535], [0.659, 10.13, 11.669], [9.683, 2.438, 18.91], [1.222, 1.024, 11.292], [10.566, 1.382, 14.716], [1.45, 1.984, 12.485], [5.18, 3.378, 11.716], [2.99, 6.664, 18.7], [5.82, 2.397, 15.835], [1.94, 1.42, 19.912], [3.576, 7.218, 16.205], [9.456, 6.377, 12.909], [8.03, 5.502, 16.563], [2.017, 5.025, 12.853], [8.727, 8.985, 19.65]]}, "run_times": ["melt and quench of 2 cells with the learned potential PET-MAD, 64 runs (160 atoms): 2,158 to 6,108 s each on 4 vCPUs (AMD EPYC, Intel Xeon).", "r²SCAN relaxation, 128 runs (160 atoms): 242 to 1,417 s each on 16 vCPUs (AMD EPYC, Intel Xeon).", "HSE06 single point, 4 runs (160 atoms): 644 to 973 s each on 16 vCPUs (AMD EPYC, Intel Xeon)."]}